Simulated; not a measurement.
{"formula": "NbAl2", "space_group": "Cmcm", "property": "orbital make-up of the electronic states", "method": {"name": "r²SCAN, with Löwdin's projections of the states", "program": "our DFT code", "known_error": "In our tests on 61 crystals, our DFT code and VASP agreed within 0.05 eV on a centre and 1 point on a share nine times in ten, but another choice of orbitals often changes a share by 10 to 60% of itself, and typically moves a centre by 0.1 eV, or by 0.3 for an early metal's d and 0.7 for a metal's p."}, "notes": ["Our DFT code projects the states on free atoms' orbitals, made orthogonal by Löwdin's method, and our own script averages over energy, so counts and shares are approximate.", "A shell's centre is the mean energy of the middle 80% of its filled states, over all its element's atoms, and its marks are the means around their 10% and 90% points. Its count includes its share of the bonds, so a formally empty shell has one too.", "Energies are from the Fermi level, and states are counted down to −17 eV. A shell may have gaps between its marks, so its centre is a mean and needn't be a level. Weight in a distant band can pull a mark far out, and the centre too.", "Densities of states are of both spins, and are converged to about 5%, except beside narrow peaks and in dips. Those at the Fermi level are averaged over about 0.1 eV, so beside a steep edge they take in its tail.", "The rest of the states lies in shells that aren't named, such as most elements' outer s, or in no orbital, as between the atoms. Most metals' empty p shells aren't projected on, so their neighbours' counts and shares take in part of that weight."], "values": {"filled_shells": {"Nb 4d": {"electrons_per_atom": 4.5, "centre_eV": -2.05, "lower_mark_eV": -5.0, "upper_mark_eV": -0.5}, "Al 3p": {"electrons_per_atom": 2.1, "centre_eV": -3.32, "lower_mark_eV": -7.3, "upper_mark_eV": -0.9}}, "states_at_the_fermi_level_per_eV_per_atom": 0.3, "mean_states_per_eV_per_atom_in_ranges_from_the_fermi_level": {"−1.5 to 0 eV": 0.65, "−0.3 to 0 eV": 0.36, "0 to 0.3 eV": 0.32, "0 to 1.5 eV": 0.36}, "shares_at_the_fermi_level_percent": {"Nb 4d": 69, "Al 3p": 23, "the rest": 8}, "states_at_the_fermi_level_per_eV_per_atom_of_its_element": {"Nb 4d": 0.63, "Al 3p": 0.1}}, "structure": {"cell": {"a": 3.885, "b": 13.351, "c": 3.775}, "sites": [["Nb", "4c", 0, 0.0875, 0.25], ["Al", "4c", 0, 0.4235, 0.25], ["Al", "4c", 0, 0.7503, 0.25]], "relaxed_in": "r²SCAN", "starting_structure": "a calculated one from the Alexandria database"}, "ground_state": {"method": "r²SCAN", "program": "our DFT code", "energy_above_hull_meV_per_atom": 77, "magnetic_order": "none"}, "notes_on_the_results": {"notes": ["Within 1.5 eV of the Fermi level the density of states, per eV and atom and averaged over about 0.1 eV, is highest (1.00) at −1.30 eV. It stays above half of that from −2.53 to −0.38 eV, which reaches beyond those 1.5 eV. Within 1.5 eV of the Fermi level it is lowest (0.26) at +1.10 eV.", "The remaining notes are on the crystal's structure and ground state.", "Another structure of this formula, one from Alexandria in space group I4_1/amd, lies 27 meV per atom below the crystal."]}, "run_times": {"this_property": ["Our DFT code, r²SCAN single point with density of states (6 atoms, 10×10×10 k-mesh, 5,508-point k-mesh for the density of states): 38 s on 16 vCPUs (Intel Xeon)."]}}